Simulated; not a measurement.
{"series": "Binding of C₃H₄N₂, to give Sn(II) with n × pyrazole, at a net charge of +2", "what_changes": "the number of ligands, n", "about": "These values are gathered from the members' own records, and the series may have further members that aren't given here. A pair of members is compared in the methods that have both. The methods disagree on it if two put it in opposite orders, each by more than any stated margin, and it's otherwise too close to tell if one is within that margin. Signs are counted likewise. A percentage is null where the mean size is within the margin. Agreement between methods doesn't show that they're right.", "quantities": [{"quantity": "log₁₀ K of binding, with 12 outer waters", "methods_and_checks": ["Single points in def2-TZVPD and SMD water, with any CCSD(T) in a local approximation (DLPNO) and near its basis limit, on B3LYP-D4's structures and vibrations of the lowest forms that a learned potential proposed, at 25 °C. Any CCSD(T) has ωB97M-V's outer waters. All methods share their arrangements, which scatter by about 6 kJ/mol a solute, so small differences between members may be chance. Against 553 binding constants that were measured, or follow from measured constants, ωB97M-V's values with 12 outer waters were 2.5 powers of ten off on average (50% of their mean size), with a mean error of +1.8. The other methods' average misses were: PBE0-D3(BJ) 3.3, r²SCAN-D4 2.9, CCSD(T) 2.5 (on 131). Between like-charged cases that differ only in the ion or the ligand, the 2741 changes were off by 67% of their measured mean size, and 92% of the 1754 of a power of ten or more had the right sign. Within one oxidation state, the 2708 changes were off by 67% of their measured mean size, and 92% of the 1736 of a power of ten or more had the right sign. The check of ωB97M-V, whose marks were 2 powers of ten, 50% and 85%, was missed."], "members": [{"member": "n = 1", "note": "[Sn(H₂O)₅]²⁺ + C₃H₄N₂ ⇌ [Sn(C₃H₄N₂)(H₂O)₃]²⁺ + 2 H₂O.", "ωB97M-V": 2.4, "PBE0-D3(BJ)": 2.5, "r²SCAN-D4": 2.8, "CCSD(T)": 3.7}, {"member": "n = 2", "note": "[Sn(C₃H₄N₂)(H₂O)₃]²⁺ + C₃H₄N₂ ⇌ [Sn(C₃H₄N₂)₂(H₂O)₃]²⁺. Its record lists a doubt.", "ωB97M-V": 0.2, "PBE0-D3(BJ)": -1.1, "r²SCAN-D4": -2.0}], "agreement": {"margin": 0.5, "all methods": {"on_each_member's_sign": {"agree": 1, "disagree": 0, "too_close_to_tell": 1}, "on_each_pair's_order": {"agree": 1, "disagree": 0}}, "PBE0-D3(BJ) against ωB97M-V": {"on_each_member's_sign": {"agree": 1, "disagree": 0, "too_close_to_tell": 1}, "on_each_pair's_order": {"agree": 1, "disagree": 0}, "mean_difference": -0.6, "mean_absolute_difference_as_percent_of_the_mean_size": 53.8, "mean_absolute_difference_in_changes_between_members_as_percent_of_their_mean_size": 63.6}, "r²SCAN-D4 against ωB97M-V": {"on_each_member's_sign": {"agree": 1, "disagree": 0, "too_close_to_tell": 1}, "on_each_pair's_order": {"agree": 1, "disagree": 0}, "mean_difference": -0.9, "mean_absolute_difference_as_percent_of_the_mean_size": 100.0, "mean_absolute_difference_in_changes_between_members_as_percent_of_their_mean_size": 118.2}}}, {"quantity": "log₁₀ K of binding, with no outer waters", "methods_and_checks": ["Single points in def2-TZVPD and SMD water, with any CCSD(T) in a local approximation (DLPNO) and near its basis limit, on B3LYP-D4's structures and vibrations of the lowest forms that a learned potential proposed, at 25 °C. Each species' form was chosen by ωB97M-V, allowing for outer waters, and so needn't be its lowest without them, or in another method. Against 553 binding constants that were measured, or follow from measured constants, ωB97M-V's values with no outer waters were 9.3 powers of ten off on average (185% of their mean size), with a mean error of +9.3. The other methods' average misses were: PBE0-D3(BJ) 10.0, r²SCAN-D4 10.1, LC-ωPBE-D3(BJ) 10.4, CCSD(T) 9.1 (on 188). Between like-charged cases that differ only in the ion or the ligand, the 2741 changes were off by 121% of their measured mean size, and 93% of the 1754 of a power of ten or more had the right sign. Within one oxidation state, the 2708 changes were off by 120% of their measured mean size, and 93% of the 1736 of a power of ten or more had the right sign. The check of ωB97M-V, whose marks were 2 powers of ten, 50% and 85%, was missed."], "members": [{"member": "n = 1", "note": "[Sn(H₂O)₅]²⁺ + C₃H₄N₂ ⇌ [Sn(C₃H₄N₂)(H₂O)₃]²⁺ + 2 H₂O.", "ωB97M-V": 2.0, "PBE0-D3(BJ)": 2.5, "r²SCAN-D4": 1.5, "LC-ωPBE-D3(BJ)": 3.8, "CCSD(T)": 3.2}, {"member": "n = 2", "note": "[Sn(C₃H₄N₂)(H₂O)₃]²⁺ + C₃H₄N₂ ⇌ [Sn(C₃H₄N₂)₂(H₂O)₃]²⁺. Its record lists a doubt.", "ωB97M-V": -0.1, "PBE0-D3(BJ)": 0.5, "r²SCAN-D4": 0.2, "LC-ωPBE-D3(BJ)": 0.3}], "agreement": {"margin": 0.5, "all methods": {"on_each_member's_sign": {"agree": 1, "disagree": 0, "too_close_to_tell": 1}, "on_each_pair's_order": {"agree": 1, "disagree": 0}}, "PBE0-D3(BJ) against ωB97M-V": {"on_each_member's_sign": {"agree": 1, "disagree": 0, "too_close_to_tell": 1}, "on_each_pair's_order": {"agree": 1, "disagree": 0}, "mean_difference": 0.55, "mean_absolute_difference_as_percent_of_the_mean_size": 52.4, "mean_absolute_difference_in_changes_between_members_as_percent_of_their_mean_size": 4.8}, "r²SCAN-D4 against ωB97M-V": {"on_each_member's_sign": {"agree": 1, "disagree": 0, "too_close_to_tell": 1}, "on_each_pair's_order": {"agree": 1, "disagree": 0}, "mean_difference": -0.1, "mean_absolute_difference_as_percent_of_the_mean_size": 38.1, "mean_absolute_difference_in_changes_between_members_as_percent_of_their_mean_size": 38.1}, "LC-ωPBE-D3(BJ) against ωB97M-V": {"on_each_member's_sign": {"agree": 1, "disagree": 0, "too_close_to_tell": 1}, "on_each_pair's_order": {"agree": 1, "disagree": 0}, "mean_difference": 1.1, "mean_absolute_difference_as_percent_of_the_mean_size": 104.8, "mean_absolute_difference_in_changes_between_members_as_percent_of_their_mean_size": 66.7}}}, {"quantity": "the product's shortest bond from the centre to that ligand, in Å", "methods_and_checks": ["B3LYP-D4 in C-PCM water, with no outer waters. Each species' form was chosen by ωB97M-V, allowing for outer waters, and so needn't be its lowest without them, or in another method."], "members": [{"member": "n = 1", "note": "In [Sn(C₃H₄N₂)(H₂O)₃]²⁺.", "B3LYP-D4": 2.27}, {"member": "n = 2", "note": "In [Sn(C₃H₄N₂)₂(H₂O)₃]²⁺.", "B3LYP-D4": 2.33}]}]}